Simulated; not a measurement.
{"formula": "MnSn(BO3)2", "space_group": "R-3", "property": "magnetocrystalline anisotropy and orbital moments", "method": {"name": "r²SCAN with spin–orbit coupling, in the projected form, by second variation", "program": "dft", "known_error": "On insulators with first-row d³ or high-spin d⁵ ions in our tests, it missed the measured anisotropy by up to 0.35 meV per magnetic atom. On eight of those in the DFT code, second variation missed by up to 0.13 meV, which was half of that crystal's measured value, and gave the wrong sign for one with a tiny anisotropy. r²SCAN has no unique form for spins that can tilt. On 60 random magnets with small cells, in the DFT code but with older PAW data and coarser k-meshes, the spin–orbit part in its multicollinear form, which we trust less, differed from the projected form's by a median of 21%, and had the other sign for 6. In the projected form, second variation came within 10% of self-consistent runs for 56 of the 58 of those that had both."}, "notes": ["Spin–orbit coupling is added to the collinear state by second variation. In r²SCAN the spin moments within atomic spheres are Mn ±4.31 μB. This calculation leaves out the U, so its moments and gap differ from the ground state's. Without spin–orbit coupling, and on a rough k-mesh, the gap is about 2.6 eV.", "The anisotropy is for 0 K, and includes the dipolar energy.", "The remaining notes are on the crystal's structure and ground state.", "In our tests on oxides of divalent Mn or Ni, the gap in r²SCAN with a U was mostly too narrow, by up to 1.8 eV.", "r²SCAN+U can choose the wrong magnetic order, or give one to a crystal that really has none."], "caution": "Some of these results are doubtful; see the notes after them.", "structure": {"cell": {"a": 4.783, "c": 15.339}, "sites": [["Mn", "3a", 0, 0, 0], ["Sn", "3b", 0, 0, 0.5], ["B", "6c", 0, 0, 0.2449], ["O", "18f", 0.0132, 0.2942, 0.2459]], "relaxed_in": "r²SCAN+U (U = 1.7 eV on Mn)", "starting_structure": "a measured one from the Crystallography Open Database"}, "values": {"anisotropy_constant_MJ_per_m3": 0.026, "anisotropy_energy_meV_per_magnetic_atom": 0.017, "easy_axis": "[0 1 0.01]", "hard_axis": "[1 0.50 −0.08]", "direction_is_clear_of_the_known_error": false}, "ground_state": {"method": "r²SCAN+U", "program": "dft", "energy_above_hull_meV_per_atom": 0, "magnetic_order": "antiferromagnetic"}, "notes_on_the_results": {"notes": ["In the calculated order, spins are opposed in 2/3 of the Mn–Mn pairs at 4.78 Å and in 2/3 at 5.81 Å. The real crystal's pattern can be another.", "The easiest direction comes out as [0 1 0.01]. Spins along [1 0.43 0.86] cost 0.0167 meV per magnetic atom more, and along [1 0.50 −0.08], the hardest, 0.0552. The barrier between the first two is K = 0.0264 MJ/m³. K is less than semilocal functionals usually miss by in an insulator, so which direction is easier isn't settled. The order has less symmetry than the crystal, and this is for the domain whose spins are reversed by the shortest step along [110] and kept by that along b.", "In meV per magnetic atom, the energy along [1 0.43 0.86] less that along [0 1 0.01] is made of +0.0029 from spin–orbit coupling in second variation and +0.0138 from the dipolar fields between the atoms (without a sample's shape). Half the change in each element's spin–orbit energy is Mn −0.0021, Sn +0.0017, B +0.0001, O +0.0027. That splits what two elements cause together equally between them, and would add up to the first part if second order were exact.", "Orbital moments projected on orthogonalised (Löwdin) atomic orbitals are all under 0.002 μB.", "The dipolar part is summed over the spin density of the run without spin–orbit coupling. It leaves out each atom's field on itself, taking an atom to be all the points that lie nearest to it. With touching spheres as the atoms, it would be +0.0174 meV per magnetic atom, in place of +0.0138.", "In its projected form, r²SCAN sees the spin density only along the direction that is being tested, so a tilt of the spins away from that direction has no exchange field.", "The finest k-mesh has 384 points, with a smearing of 0.05 eV. The directions are compared by their free energies at that smearing. The PAW data and the cutoff, of 594 eV, are the defaults of the DFT code."]}, "run_times": {"this_property": ["r²SCAN single point (20 atoms, 48 k-points, spin-polarised): 14 s on 4 vCPUs (Intel Xeon).", "NumPy and SciPy, dipolar sum over the spin density: 8 s on 4 vCPUs (Intel Xeon).", "r²SCAN single point with force-theorem magnetic anisotropy, continued from the converged state, 2 runs (20 atoms, 48 k-points, spin-polarised): 65 s and 4.0 min (384-point k-mesh for the non-self-consistent bands) on 4 vCPUs (Intel Xeon).", "Together these used 22 vCPU-minutes."]}}